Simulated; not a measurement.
{"formula": "C10H10N2S6Zn", "space_group": "C2/c", "property": "effective masses", "method": {"name": "r²SCAN+rVV10 without spin–orbit coupling or phonons, as the bare bands' conductivity masses, averaged over each edge's carriers at 300 K", "program": "The DFT code and BoltzTraP2 26.3.1"}, "notes": ["A carrier's mass is the harmonic mean over directions.", "The distance to the next band is the least at one k-point, among the states within 0.1 eV of the edge.", "A density-of-states mass gives the effective density of states at 300 K, and can lie under the conductivity mass where a band isn't parabolic.", "Coordinates of k are in the reciprocal axes of the conventional cell.", "The remaining notes are on the crystal's structure and ground state.", "In a crystal of molecules, the gap in r²SCAN+rVV10 was typically 35 to 45% narrower than by G₀W₀ in our tests."], "caution": "Some of these results are doubtful; see the notes after them.", "values": {"electron_mass_mₑ": 2.2, "electron_masses_by_direction_mₑ": {"along b": 1.6, "at 18° from the normal to the ab plane": 2.3, "at 18° from a": 3.0}, "electron_density_of_states_mass_mₑ": 3.6, "effective_density_of_conduction_states_at_300_K_per_cm3": 1.7e+20, "conduction_bottom_at": "zone-boundary point k = (0.5, 0.5, 0)", "distance_to_the_next_conduction_band_eV": 0.0, "hole_mass_mₑ": 9.9, "hole_masses_by_direction_mₑ": {"at 8° from a": 6.3, "along b": 14, "at 8° from the normal to the ab plane": 14}, "hole_density_of_states_mass_mₑ": 8.7, "effective_density_of_valence_states_at_300_K_per_cm3": 6.4e+20, "valence_top_at": "zone-boundary point k = (1, 0, 0)", "distance_to_the_next_valence_band_eV": 0.0}, "structure": {"cell": {"a": 13.258, "b": 8.854, "c": 14.413, "beta": 112.42}, "sites": [["N", "8f", 0.0204, 0.0766, 0.3672], ["H", "8f", 0.0563, 0.3547, 0.5836], ["H", "8f", 0.1248, 0.3258, 0.0598], ["H", "8f", 0.1416, 0.1428, 0.1941], ["H", "8f", 0.1827, 0.0216, 0.4393], ["H", "8f", 0.2128, 0.1973, 0.5829], ["Zn", "4e", 0, 0.9321, 0.25], ["C", "8f", 0.0464, 0.2776, 0.5223], ["C", "8f", 0.0541, 0.2614, 0.0563], ["C", "8f", 0.064, 0.1592, 0.132], ["C", "8f", 0.1175, 0.0922, 0.4432], ["C", "8f", 0.1335, 0.1907, 0.5221], ["S", "8f", 0.0841, 0.4581, 0.2666], ["S", "8f", 0.1554, 0.3719, 0.8667], ["S", "8f", 0.1632, 0.1862, 0.784]], "relaxed_in": "r²SCAN+rVV10", "starting_structure": "a measured one from the Crystallography Open Database"}, "ground_state": {"method": "r²SCAN+rVV10", "program": "dft", "energy_above_hull_meV_per_atom": 187, "magnetic_order": "none"}, "notes_on_the_results": {"notes": ["A check of the slopes at some points suggests that the interpolation makes the electrons about 9% too heavy.", "The remaining notes are on the crystal's structure and ground state.", "Its volume ends 5% smaller than in the measured structure from which it began. The calculation leaves out thermal and zero-point expansion."], "on_the_method": {"known_error": "We have no test on crystals of molecules or on bands as narrow as its holes', whose masses depend strongly on the functional, and whose real carriers often hop as small polarons."}}, "run_times": {"this_property": ["r²SCAN+rVV10 single point with band energies, 7 runs (58 atoms, 15 k-points): from 11 s (bands at 1 k-point) to 2.0 min (bands at 320 k-points) on 16 vCPUs (Intel Xeon), summing to 8.2 min.", "BoltzTraP2, band interpolation and Boltzmann transport (58 atoms, 10 bands, 488 irreducible k-points): 13 s on 4 vCPUs (AMD EPYC).", "Together these used 2.2 vCPU-hours."]}}